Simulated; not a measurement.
{"formula": "BaF2", "space_group": "Fm-3m", "property": "the electronic and static permittivities, Born charges and optical vibrations at Γ", "method": {"name": "the dielectric response, starting from the crystal as relaxed in HSEsol", "program": "our DFT code", "run_in": "HSEsol", "as_run": ["Our DFT code calculated the response to a field and the vibrations at Γ by perturbation theory in HSEsol, for the relaxed crystal."], "by_quantity": ["birefringence: HSEsol, of the electrons alone, at long wavelengths; in size", "refractive index: HSEsol, of the electrons alone, at long wavelengths"], "in_general": "Perturbation theory gives the electronic permittivity and, except in most magnets, the Born charges. Where it can't take the ground state's functional, another stands in. Harmonic vibrations give the ions' part. Against measurements, r²SCAN's electronic permittivity was typically 5% off (HSE06's 2%), at worst 31% high or 66% low, and the top frequency 3%. Across 120 crystals, r²SCAN's static permittivity was typically 4% off below 20, and 21% above. Our DFT code gives the electrons' response and force constants. A repeat uses VASP. Our own scripts take slopes where runs give only forces or Berry phases, impose symmetry and sum rules, find the modes, and apply Gonze and Lee's formulas."}, "notes": ["Our DFT code calculated the response to a field and the vibrations at Γ by perturbation theory in HSEsol, for the relaxed crystal."], "structure": {"cell": {"a": 6.127}, "sites": [["Ba", "4a", 0, 0, 0], ["F", "8c", 0.25, 0.25, 0.25]], "relaxed_in": "HSEsol", "starting_structure": "a measured one from the Crystallography Open Database"}, "values": {"electronic_permittivity": 2.25, "static_permittivity": 7.8, "refractive_index": 1.499, "birefringence": 0, "lowest_optical_vibration_at_Γ_in_cm⁻¹": 186, "highest_vibration_at_Γ_without_the_longitudinal_shift_in_cm⁻¹": 246, "highest_vibration_at_Γ_with_the_longitudinal_shift_in_cm⁻¹": 347}, "notes_on_the_results": {"notes": ["Electronic permittivity ε∞, with the ions held: 2.25. Well below the gap and above the vibrations, the mean gives a refractive index of 1.499.", "Born charges in e, as means over directions: Ba +2.59, F −1.30.", "Static permittivity, with the ions free and the cell held: 7.81. The ions' part comes from the vibration at 186 cm⁻¹, whose kinetic energy is 78% F and 22% Ba.", "Optical vibrations at Γ, without the longitudinal shift, in cm⁻¹: 186* (×3), 246 (×3). Those marked * are infrared-active. The lowest one's kinetic energy is 78% F and 22% Ba, and the highest one's 100% F. With the field that a long polar wave brings, the highest frequency in any direction is 347 cm⁻¹, and that vibration's kinetic energy is 78% F and 22% Ba."]}, "run_times": {"this_calculation": ["Our DFT code, HSEsol DFPT Γ-point phonons with their ground state (3 atoms, 6×6×6 k-mesh): 41 s on 16 vCPUs (Intel Xeon).", "Our DFT code, HSEsol single point (3 atoms, 4×4×4 k-mesh): 6 s on 16 vCPUs (Intel Xeon).", "Our DFT code, HSEsol DFPT permittivity and Born charges with their ground state (3 atoms, 4×4×4 k-mesh): 19 s on 16 vCPUs (AMD EPYC).", "Together these used 18 vCPU-minutes."]}}